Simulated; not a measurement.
{"formula": "Sr2ScMoO6", "space_group": "C2/m", "property": "phonon spectrum", "method": {"name": "harmonic phonons by finite displacements in r²SCAN+U", "program": "Our DFT code for the forces and phonopy 4.13 for the interpolation, with our own scripts for the force constants and sums", "known_error": "In our tests of r²SCAN, 11 of 136 crystals with a measured structure had an imaginary mode, and in 7 crystals whose lowest mode was at 20i to 73i cm⁻¹, VASP's lay within 9 cm⁻¹ of it."}, "notes": ["The force constants are from frozen waves at 8 distinct wavevectors, on a superlattice that is at least 11 Å across.", "Its magnetic state has less symmetry than its space group, as has any distortion that comes with it, which can split modes, and where it makes two kinds of one named point, the softer is listed.", "The LO–TO splitting is from Born charges and ε∞ found by perturbation theory in our DFT code with PBEsol+U, on the crystal as relaxed in PBEsol+U, with a U of 4.38 eV on Mo, so the longitudinal modes and the highest frequency are less sure than the rest.", "The zone's boundary is listed only where a wave doubles the cell.", "The dispersion's lines are in the reciprocal axes of the conventional cell, and run from Γ up to the wave that doubles the primitive cell. A point with * is interpolated, which is least sure for the lowest branches, and can make a real mode imaginary. At ζ = 0 the longitudinal modes have their shift for that direction. A mode with * that lies below the lowest calculated one may be the interpolation's own error. The moments make some equivalent directions unlike. Each line is only one of those, and its indices don't say which.", "A negative frequency is an imaginary one.", "Wavevectors q are in the reciprocal axes of the conventional cell.", "The remaining notes are on the crystal's structure and ground state.", "The gap in r²SCAN+U may be too narrow, but a U on Mo or W can also open a gap in a crystal that is really a metal.", "r²SCAN+U can choose the wrong magnetic order, or give one to a crystal that really has none.", "A U can give moments to a compound with one d electron that really has none, as it does the metal SrVO₃, and VO₂, whose ions really pair."], "caution": "Some of these results are doubtful; see the notes after them.", "values": {"has_imaginary_modes": true, "most_imaginary_frequency_cm-1": -22, "most_imaginary_at": "q = (1, 0, 0)", "highest_frequency_cm-1": 819, "optical_frequencies_at_gamma_cm-1": [65, 93, 120, 128, 132, 134, 145, 170, 204, 211, 233, 238, 254, 301, 317, 358, 363, 367, 374, 382, 402, 524, 540, 556, 572, 576, 818], "frequencies_at_zone_boundary_cm-1": {"q = (1, 0, 0)": [-22, 76, 96, 118, 118, 135, 147, 151, 153, 160, 215, 232, 256, 279, 285, 286, 293, 308, 319, 326, 406, 420, 428, 450, 509, 525, 582, 593, 745, 793], "q = (0, 0, 1/2)": [69, 89, 96, 105, 110, 112, 137, 164, 183, 185, 205, 207, 225, 280, 288, 295, 298, 327, 333, 341, 350, 363, 449, 449, 522, 552, 561, 573, 777, 805], "q = (1/2, 1/2, 0)": [77, 81, 105, 106, 116, 118, 152, 153, 189, 197, 212, 222, 243, 268, 276, 290, 303, 306, 331, 359, 365, 370, 432, 433, 530, 543, 564, 581, 777, 798], "q = (1, 0, 1/2)": [77, 79, 96, 100, 110, 117, 119, 164, 188, 193, 194, 212, 225, 269, 294, 300, 309, 312, 335, 341, 369, 373, 444, 447, 524, 547, 571, 576, 773, 795], "q = (1/2, 1/2, 1/2)": [86, 94, 96, 101, 108, 126, 138, 149, 173, 184, 199, 233, 252, 255, 265, 266, 280, 298, 310, 323, 402, 404, 413, 466, 522, 533, 556, 573, 721, 800]}, "dispersion_cm-1": {"(ζ, 0, 0)": {"ζ = 0": [0, 0, 0, 65, 93, 120, 128, 134, 145, 154, 170, 204, 211, 237, 254, 301, 317, 354, 358, 363, 373, 382, 402, 428, 524, 541, 556, 572, 762, 818], "ζ = 1/2*": [-8, 80, 106, 112, 115, 125, 136, 141, 151, 169, 192, 222, 236, 264, 271, 306, 311, 318, 324, 343, 400, 407, 418, 442, 526, 543, 572, 590, 776, 811], "ζ = 3/4*": [-24, 82, 100, 112, 121, 136, 145, 152, 158, 185, 194, 235, 243, 269, 280, 297, 298, 311, 317, 330, 406, 420, 424, 449, 517, 533, 584, 587, 761, 798], "ζ = 1": [-22, 76, 96, 118, 118, 135, 147, 151, 153, 160, 215, 232, 256, 279, 285, 286, 293, 308, 319, 326, 406, 420, 428, 450, 509, 525, 582, 593, 745, 793]}, "(0, ζ, 0)": {"ζ = 0": [0, 0, 0, 65, 93, 128, 132, 134, 145, 161, 171, 211, 229, 233, 239, 254, 316, 357, 363, 367, 374, 382, 402, 408, 540, 556, 572, 576, 709, 818], "ζ = 1/2*": [67, 73, 103, 114, 121, 133, 135, 160, 178, 180, 201, 231, 253, 262, 266, 268, 298, 300, 320, 358, 370, 375, 432, 438, 518, 536, 559, 589, 729, 804], "ζ = 1": [-22, 76, 96, 118, 118, 135, 147, 151, 153, 160, 215, 232, 256, 279, 285, 286, 293, 308, 319, 326, 406, 420, 428, 450, 509, 525, 582, 593, 745, 793]}, "(0, 0, ζ)": {"ζ = 0": [0, 0, 0, 65, 93, 120, 128, 134, 140, 145, 176, 204, 211, 237, 244, 299, 303, 357, 363, 365, 370, 382, 402, 433, 524, 554, 556, 572, 745, 818], "ζ = 1/4*": [47, 68, 99, 108, 119, 122, 130, 137, 145, 157, 165, 209, 217, 261, 265, 306, 310, 328, 336, 350, 371, 378, 428, 443, 523, 551, 562, 573, 756, 817], "ζ = 1/2": [69, 89, 96, 105, 110, 112, 137, 164, 183, 185, 205, 207, 225, 280, 288, 295, 298, 327, 333, 341, 350, 363, 449, 449, 522, 552, 561, 573, 777, 805]}}, "density_of_states": {"bin_width_cm-1": 50, "percent_of_modes": [1, 9, 14, 11, 9, 11, 12, 7, 5, 2, 6, 7, 0, 0, 2, 3, 2], "percent_imaginary": "<0.1"}, "mean_frequency_cm-1": null, "zero_point_energy_meV_per_atom": null, "vibrational_entropy_J_per_K_mol_atoms": null, "isochoric_heat_capacity_J_per_K_mol_atoms": null}, "structure": {"cell": {"a": 9.751, "b": 5.711, "c": 5.735, "beta": 126.01}, "sites": [["Sr", "4i", 0.2494, 0, 0.7417], ["Sc", "2a", 0, 0, 0], ["Mo", "2d", 0, 0.5, 0.5], ["O", "4i", 0.263, 0, 0.2002], ["O", "8j", 0.0342, 0.2542, 0.289]], "relaxed_in": "r²SCAN+U (U = 2.7 eV on Mo)", "starting_structure": "a calculated one from the Alexandria database"}, "ground_state": {"method": "r²SCAN+U", "program": "our DFT code", "energy_above_hull_meV_per_atom": 0, "magnetic_order": "antiferromagnetic"}, "notes_on_the_results": {"notes": ["There are imaginary modes at 1 of the 8 wavevectors that were calculated. The lowest calculated mode is 22i cm⁻¹ at the zone-boundary point q = (1, 0, 0). It has 51% of its kinetic energy on Sr and 49% on O. O moves furthest. So the crystal would probably distort at 0 K, unless zero-point motion prevents it. Heat can make such a structure stable, which harmonic phonons can't show.", "The optical frequencies at Γ are without the shift of the longitudinal modes, which takes none above the highest.", "The sums over the modes don't count as values, since they need every mode to be real. With every imaginary mode taken as a real one of the same size, the sums over the zone give a mean frequency of 313 cm⁻¹, a zero-point energy of 58.2 meV per atom, and at 298 K an entropy of 22.5 and a heat capacity of 20.1 J/(K·mol of atoms). The lowest gap in the spectrum runs from 469 to 507 cm⁻¹.", "The forces are those of its calculated antiferromagnetic order at 0 K.", "The remaining notes are on the crystal's structure and ground state.", "In its magnetic order, a distortion strains the crystal by up to 0.3% and shifts atoms by up to 0.06 Å, which is averaged out in the structure that is given."]}, "run_times": {"this_property": ["Our DFT code, r²SCAN+U single point, 151 runs (spin-polarised): from 32 s (20 atoms, 240 k-points) to 4.8 min (40 atoms, 120 k-points) on 16 vCPUs (AMD EPYC), summing to 4.9 h.", "Our DFT code, PBEsol+U single point, 4 runs (20 atoms, spin-polarised): from 11 s (24 k-points, light settings) to 17 s (36 k-points) on 4 vCPUs (AMD EPYC), summing to 53 s.", "Our DFT code, PBEsol+U single point, 2 runs (20 atoms, spin-polarised): 26 s (192 k-points) and 27 s (150 k-points) on 16 vCPUs (AMD EPYC).", "Our DFT code, PBEsol+U search for the lowest filling of the orbitals, 2 runs (20 atoms, 12 k-points, spin-polarised, light settings): 6 to 43 s each on 4 vCPUs (AMD EPYC).", "Our DFT code, PBEsol+U relaxation (20 atoms, 72 k-points, spin-polarised, 9 steps): 20 s on 16 vCPUs (AMD EPYC).", "Our DFT code, PBEsol+U single point with band energies, 2 runs (20 atoms, 150 k-points, spin-polarised): 27 s (bands at 67 k-points) and 39 s (bands at 275 k-points) on 16 vCPUs (AMD EPYC).", "Our DFT code, PBEsol+U DFPT permittivity and Born charges with their ground state (20 atoms, 96 k-points, further k-points of its own for the field's response, spin-polarised): 2.5 min on 16 vCPUs (AMD EPYC).", "phonopy, phonon spectrum and thermal properties from given force constants (10 atoms): 5 s on 4 vCPUs (AMD EPYC).", "phonopy, phonon density of states from given force constants (10 atoms): 4 s on 4 vCPUs (AMD EPYC).", "phonopy, phonon dispersion from given force constants (10 atoms): 2 s on 4 vCPUs (AMD EPYC).", "Together these used 80 vCPU-hours."]}}